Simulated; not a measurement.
{"formula": "VFe2Pt8", "space_group": "C2/m", "property": "orbital make-up of the electronic states", "method": {"name": "r²SCAN, with Löwdin's projections of the states", "program": "our DFT code", "known_error": "In our tests on 61 crystals, our DFT code and VASP agreed within 0.05 eV on a centre and 1 point on a share nine times in ten, but another choice of orbitals often changes a share by 10 to 60% of itself, and typically moves a centre by 0.1 eV, or by 0.3 for an early metal's d and 0.7 for a metal's p."}, "notes": ["Our DFT code projects the states on free atoms' orbitals, made orthogonal by Löwdin's method, and our own script averages over energy, so counts and shares are approximate.", "A shell's centre is the mean energy of the middle 80% of its filled states, over all its element's atoms, and its marks are the means around their 10% and 90% points. Its count includes its share of the bonds, so a formally empty shell has one too.", "Energies are from the Fermi level, and states are counted down to −12 eV, or −17 for V 3d. A shell may have gaps between its marks, so its centre is a mean and needn't be a level. Weight in a distant band can pull a mark far out, and the centre too.", "Densities of states are of both spins, and are converged to about 5%, except beside narrow peaks and in dips. Those at the Fermi level are averaged over about 0.1 eV, so beside a steep edge they take in its tail.", "The rest of the states lies in shells that aren't named, such as most elements' outer s, or in no orbital, as between the atoms. Most metals' empty p shells aren't projected on, so their neighbours' counts and shares take in part of that weight.", "These states are calculated without spin–orbit coupling, which would split Pt 5d.", "The remaining notes are on the crystal's structure and ground state.", "r²SCAN puts the magnetic metals Cr, Fe and Co too low in energy beside many of their compounds, so one that has been made can seem unstable, most of all where that element is among its competing phases.", "r²SCAN can give a metal moments that are too large, or that the real one lacks, and can choose the wrong order."], "structure": {"cell": {"a": 13.947, "b": 3.906, "c": 6.194, "beta": 106.77}, "sites": [["V", "2a", 0, 0, 0], ["Fe", "4i", 0.2767, 0, 0.356], ["Pt", "4i", 0.0996, 0, 0.4517], ["Pt", "4i", 0.1813, 0, 0.9162], ["Pt", "4i", 0.3617, 0, 0.8111], ["Pt", "4i", 0.4543, 0, 0.2717]], "relaxed_in": "r²SCAN", "starting_structure": "a calculated one from the Alexandria database"}, "values": {"filled_shells": {"V 3d": {"electrons_per_atom": 3.7, "centre_eV": -2.23, "lower_mark_eV": -5.6, "upper_mark_eV": -0.3}, "Fe 3d": {"electrons_per_atom": 6.4, "centre_eV": -3.84, "lower_mark_eV": -6.0, "upper_mark_eV": -1.1}, "Pt 5d": {"electrons_per_atom": 9.0, "centre_eV": -3.69, "lower_mark_eV": -6.2, "upper_mark_eV": -1.1}}, "states_at_the_fermi_level_per_eV_per_atom": 0.76, "mean_states_per_eV_per_atom_in_ranges_from_the_fermi_level": {"−1.5 to 0 eV": 0.9, "−0.3 to 0 eV": 0.86, "0 to 0.3 eV": 0.8, "0 to 1.5 eV": 0.91}, "shares_at_the_fermi_level_percent": {"Pt 5d": 55, "V 3d": 16, "Fe 3d": 16, "the rest": 13}, "states_at_the_fermi_level_per_eV_per_atom_of_its_element": {"V 3d": 1.35, "Fe 3d": 0.66, "Pt 5d": 0.57}}, "ground_state": {"method": "r²SCAN", "program": "our DFT code", "energy_above_hull_meV_per_atom": 43, "magnetic_order": "ferrimagnetic"}, "notes_on_the_results": {"notes": ["Within 1.5 eV of the Fermi level the density of states, per eV and atom and averaged over about 0.1 eV, is highest (1.22) at +1.00 eV. Within 1.5 eV of the Fermi level it is lowest (0.54) at the upper end of that range."]}, "run_times": {"this_property": ["Our DFT code, r²SCAN single point with density of states (11 atoms, 600 k-points, 3,564-point k-mesh for the density of states, spin-polarised): 7.1 min on 16 vCPUs (Intel Xeon)."]}}